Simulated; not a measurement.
{"formula": "NiGeSbO6", "space_group": "P-31c", "property": "lattice thermal conductivity", "of": {"temperature_K": 600}, "method": {"name": "the phonons' Boltzmann equation with three-phonon, four-phonon and isotope scattering but none by spins, and wave-like tunnelling between branches, on forces from r²SCAN+U", "program": "The DFT code, phono3py 4.13 and FourPhonon 1.3, with our own scripts for the force constants", "known_error": "Our test against measurement left out runs that failed such a check."}, "notes": ["The crystal is taken as perfectly ordered, and any mixing of its elements on one kind of site, as in a solid solution, would usually lower the conductivity, and greatly if their masses differ widely.", "Wavevectors q are in the reciprocal axes of the conventional cell.", "The values leave out spin–orbit coupling.", "The remaining notes are on the crystal's structure and ground state.", "In our tests on oxides, the gap in r²SCAN with a U missed measured ones by 0.5 eV on average, and was about as often too wide as too narrow.", "r²SCAN+U can choose the wrong magnetic order, or give one to a crystal that really has none."], "caution": "Some of these results are doubtful; see the notes after them.", "values": {"conductivity_W_per_m_K": null}, "structure": {"cell": {"a": 5.058, "c": 8.579}, "sites": [["Ni", "2b", 0, 0, 0], ["Ge", "2c", "1/3", "2/3", 0.25], ["Sb", "2d", "2/3", "1/3", 0.25], ["O", "12i", 0.0138, 0.3562, 0.1301]], "relaxed_in": "r²SCAN+U (U = 2.4 eV on Ni)", "starting_structure": "a calculated one from the Alexandria database"}, "ground_state": {"method": "r²SCAN+U", "program": "dft", "energy_above_hull_meV_per_atom": 171, "magnetic_order": "antiferromagnetic"}, "notes_on_the_results": {"notes": ["Those differ slightly, which adds to the error of any difference between the runs, and can by itself fail a check.", "The conductivity isn't settled, since the fitted force constants miss the cubic forces by 35.8%, where the limit is 25%. That is a failure of the fit, which in a magnet or a metal can come of the electrons changing their state as the atoms move.", "The solution itself came to 2.62 W/(m K), as a mean over directions. That and the figures below may be far off, and count as no values. The force constants were fitted to the forces in 38 randomly displaced supercells, without the long-range forces of Born charges, for which the crystal's gap in r²SCAN+U is too narrow.", "By direction, the solution came to 2.60 W/(m K) in the plane of a and b, and 2.67 along c.", "The forces are those of the antiferromagnetic state that was calculated, at 0 K. Its spins or orbitals then have less symmetry than the crystal, so the fit averages the force constants over their domains, and misses the harmonic forces by 6.1%. Heat that the spins carry is left out, and so is their scattering of phonons. That scattering would lower the lattice's part, above all where the spins are disordered. In our test at 300 K, MnF₂, MnO and MnTe, and NiO and Fe₂O₃ with a U, came out at 0.7 to 1.4 times their measured conductivities, but Cr₂O₃ at 3.4 times.", "The heat capacity is 3.62 MJ/(m³ K). In displacements as large as classical thermal motion's, the cubic forces are 27% of the harmonic ones. The strongest bonds set that figure, which says little of a loosely held atom. Over all the modes, most of which carry little heat, the phonons' widths are on average 7.6% of their frequencies. Four-phonon collisions make 4% of the scattering of those that carry the heat.", "Half of the heat is carried by phonons below 80 cm⁻¹, and nine tenths below 321, in a spectrum that reaches 684. Half is carried by free paths of over 6.4 nm, in modes that hold 0.82% of the heat capacity. Half is carried by phonons that are faster than 3.6 km/s, and half by those that live longer than 1.6 ps. These medians follow whichever modes still carry the heat, so more scattering can raise them.", "By frequency, in steps of 50 cm⁻¹ from zero, the shares of the heat are 24, 36, 16, 5, 4, 3, 6 and 2%, with 4% above 400. By branch, counted from the lowest at each wavevector, the first 6 carry 10, 25, 22, 7, 7 and 3%, and the other 48 together 26%.", "These are the 8 modes with the largest shares of the heat on this mesh of 405 wavevectors, each with its number of equivalent wavevectors, its frequency, speed and lifetime, and their joint share: branch 3 at q = (1/9, 0, 0), ×6, 61 cm⁻¹, 7.0 km/s, 6.4 ps, 9.3%; branch 2 at q = (1/9, 0, 0), ×6, 34 cm⁻¹, 4.0 km/s, 19 ps, 8.9%; branch 3 at q = (1/9, 0, 1/5), ×12, 68 cm⁻¹, 6.4 km/s, 2.3 ps, 4.9%; branch 3 at q = (0, 0, 1/5), ×2, 45 cm⁻¹, 5.5 km/s, 15 ps, 4.8%; branch 2 at q = (1/9, 0, 1/5), ×12, 40 cm⁻¹, 3.6 km/s, 6.4 ps, 4.2%; branch 1 at q = (1/9, 0, 1/5), ×12, 35 cm⁻¹, 4.2 km/s, 2.6 ps, 2.4%; branch 2 at q = (1/9, 1/9, 0), ×6, 56 cm⁻¹, 3.8 km/s, 5.2 ps, 1.7%; branch 4 at q = (1/9, 1/9, 0), ×6, 103 cm⁻¹, 6.1 km/s, 1.9 ps, 1.6%. The modes nearest Γ also stand for the longer waves that the mesh misses, so their shares, and those of the lowest frequencies, depend on the mesh.", "It would be 3% higher without four-phonon scattering, the same with one isotope of each element, and 1% lower by relaxation times, which treat every collision as resisting the flow. Tunnelling between modes gives 25% of it, or 0.66 W/(m K), which is left out of the shares of the heat above. Our own correction for the longest sound waves, which phono3py's mesh samples poorly, gives 11% of the conductivity. In grains of 100 nm, whose walls scatter every phonon, it is 2.31 W/(m K), or 88% as much. That includes 0.66 W/(m K) of tunnelling, which was calculated again with the walls' scattering added to the modes' widths. Of the heat in those grains, tunnelling aside, half is carried below 94 cm⁻¹ and nine tenths below 333, and the lowest three branches carry 50%. With tunnelling, the conductivity within such a grain is 2.26 W/(m K) along a, 2.26 along b and 2.42 along c. Tunnelling isn't calculated again for the mean values without four-phonon scattering and with one isotope of each element, but is held at 0.66 W/(m K).", "By the fitted force constants, the lowest optical mode at Γ is 85 cm⁻¹, moving the atoms mostly perpendicular to c, with 48% of its kinetic energy on Sb, 29% on Ge and 24% on O; and the lowest mode of the waves that double the cell, at A, is 51 cm⁻¹, moving the atoms mostly perpendicular to c, with 39% of its kinetic energy on Sb, 26% on O, 24% on Ge and 11% on Ni. A mode can be low because its atoms are heavy, so these shares needn't show which atom is held most loosely.", "At 600 K its phonons are strongly damped. Heat then also shifts their frequencies, which is left out, and can change the value by a third or more.", "A separate calculation of its harmonic spectrum, by frozen waves, found no imaginary mode at its own wavevectors.", "The remaining notes are on the crystal's structure and ground state.", "In its magnetic order, a distortion strains the crystal by up to 2.8% and shifts atoms by up to 0.08 Å, which is averaged out in the structure that is given.", "The ground state's band edges weren't searched for again with spin–orbit coupling, so its gap with that may be too wide."]}, "run_times": {"this_property": ["Drawing of randomly displaced supercells: 3 s on 4 vCPUs (Intel Xeon).", "r²SCAN+U single point, 42 runs (spin-polarised): from 98 s (108 atoms, 18 k-points) to 25 min (180 atoms, 32 k-points) on 16 vCPUs, summing to 5.6 h.", "r²SCAN+U single point, with its SCF unconverged, 3 runs (spin-polarised): from 61 min (144 atoms, 18 k-points) to 3.5 h (180 atoms, 12 k-points) on 32 vCPUs (Intel Xeon), summing to 5.6 h.", "r²SCAN+U single point, out of memory (180 atoms, 12 k-points, spin-polarised): 14 s on 32 vCPUs (Intel Xeon).", "r²SCAN+U single point (144 atoms, 18 k-points, spin-polarised): 7.3 h on 32 vCPUs (Intel Xeon).", "phono3py and FourPhonon, phonon Boltzmann transport with three-phonon scattering and randomly sampled four-phonon processes, after a fit of force constants to given forces (18 atoms, 405 three-phonon q-points): 2.9 min on 16 vCPUs (Intel Xeon).", "Together these used 504 vCPU-hours."]}}